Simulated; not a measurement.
{"formula": "Ta3TeBr4Cl3", "space_group": "P3m1", "property": "electric field gradients and quadrupole couplings", "method": {"name": "r²SCAN+rVV10", "program": "dft", "known_error": "In our tests on 74 crystals, 83 quadrupole couplings of various elements lay typically 10% from the measured ones, and within 25% four times in five, though small ones can be far off."}, "notes": ["The gradients are for atoms at rest. Vzz is the tensor's principal value of largest size. A coupling is the size of eQVzz/h, for the isotope's tabulated quadrupole moment Q (Stone, IAEA, INDC(NDS)-0833, 2021). A site's number counts its element's sites in the structure's order.", "Spin–orbit coupling is left out, which can move the gradients at and beside Ta and Te. In our tests it moved some heavy elements' by next to nothing, and Bi's in Bi₂Se₃ by over half."], "caution": "Some of these results are doubtful; see the notes after them.", "structure": {"cell": {"a": 7.07, "c": 6.655}, "sites": [["Ta", "3d", 0.135, 0.865, 0], ["Te", "1a", 0, 0, 0.3202], ["Br", "1b", "1/3", "2/3", 0.7782], ["Br", "3d", 0.5014, 0.4986, 0.2089], ["Cl", "3d", 0.8361, 0.1639, 0.7665]], "relaxed_in": "r²SCAN+rVV10", "starting_structure": "a calculated one, made by putting other elements into a structure from the Materials Project or the Crystallography Open Database and relaxing it with the learned potential PET-OMat"}, "values": {"sites": {"Ta": {"Vzz_1e21_V_per_m2": -15.8, "asymmetry": 0.24, "isotope": "181Ta", "quadrupole_coupling_size_MHz": 1213, "highest_NQR_line_MHz": 258}, "Te": {"Vzz_1e21_V_per_m2": 3.32, "asymmetry": 0.0}, "Br1": {"Vzz_1e21_V_per_m2": -7.86, "asymmetry": 0.0, "isotope": "79Br", "quadrupole_coupling_size_MHz": 58.7, "highest_NQR_line_MHz": 29.3}, "Br2": {"Vzz_1e21_V_per_m2": 18.7, "asymmetry": 0.97, "isotope": "79Br", "quadrupole_coupling_size_MHz": 140, "highest_NQR_line_MHz": 79.9}, "Cl": {"Vzz_1e21_V_per_m2": -5.98, "asymmetry": 0.29, "Vzz_axis": "at 90° to its shortest bond (to Ta)", "isotope": "35Cl", "quadrupole_coupling_size_MHz": 11.8, "highest_NQR_line_MHz": 5.99}}}, "ground_state": {"method": "r²SCAN+rVV10", "program": "dft", "energy_above_hull_meV_per_atom": 1, "magnetic_order": "none"}, "notes_on_the_results": {"notes": ["By Löwdin's projections, Cl's p orbital along the axis of Vzz holds 1.82 electrons, and the two across it 1.72 each on average. These counts move charge from anions to cations, so they compare only between sites with like neighbours, and to about 0.03 electron. In our tests an imbalance of under 0.2 electron followed the gradient poorly.", "Where the asymmetry is near 1, Vzz's sign and axis say little.", "The remaining notes are on the crystal's structure and ground state.", "At its size, the gap in r²SCAN+rVV10 is typically 20 to 40% too narrow, by our tests, and can be under half the real one."]}, "run_times": {"this_property": ["r²SCAN+rVV10 single point with electric field gradients (11 atoms, 144 k-points): 33 s on 4 vCPUs (Intel Xeon).", "r²SCAN+rVV10 single point (11 atoms, 144 k-points): 44 s on 4 vCPUs (Intel Xeon).", "Together these used 5.1 vCPU-minutes."]}}